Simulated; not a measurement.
{"formula": "Y12Co6Ag", "space_group": "Im-3", "property": "orbital make-up of the electronic states", "method": {"name": "r²SCAN, with Löwdin's projections of the states", "program": "our DFT code", "known_error": "In our tests on 61 crystals, our DFT code and VASP agreed within 0.05 eV on a centre and 1 point on a share nine times in ten, but another choice of orbitals often changes a share by 10 to 60% of itself, and typically moves a centre by 0.1 eV, or by 0.3 for an early metal's d and 0.7 for a metal's p."}, "notes": ["Our DFT code projects the states on free atoms' orbitals, made orthogonal by Löwdin's method, and our own script averages over energy, so counts and shares are approximate.", "The remaining notes are on the crystal's structure and ground state.", "r²SCAN puts the magnetic metals Cr, Fe and Co too low in energy beside many of their compounds, so one that has been made can seem unstable, most of all where that element is among its competing phases.", "r²SCAN can give a metal moments that are too large, or that the real one lacks, and can choose the wrong order."], "values": {"filled_shells": null, "shares_at_the_fermi_level_percent": null}, "structure": {"cell": {"a": 9.703}, "sites": [["Y", "24g", 0, 0.1924, 0.3023], ["Co", "12e", 0.1113, 0, 0.5], ["Ag", "2a", 0, 0, 0]], "relaxed_in": "r²SCAN", "starting_structure": "a calculated one from the Alexandria database"}, "ground_state": {"method": "r²SCAN", "program": "our DFT code", "energy_above_hull_meV_per_atom": 32, "magnetic_order": "ferrimagnetic"}, "notes_on_the_results": {"notes": ["A run for this analysis departs from the ground state's: a moment differs by 0.21 μB. So one of the two isn't converged, or they are in different states. For that reason its figures, which follow, don't count as the crystal's values. Filled states per atom, of the shells that this analysis covers, with their centre, and in brackets their mean energies around the 10% and the 90% mark: Y 4d, 2.1 electrons at −1.47 eV (−3.09 to −0.26); Co 3d, 8.0 electrons at −1.79 eV (−3.00 to −0.67); Ag 4d, 9.8 electrons at −4.71 eV (−4.77 to −4.62). Energies are from the Fermi level, and states are counted down to −12 eV, or −17 for Y 4d. A shell may have gaps between its marks, and a little weight in a distant band can pull either one far out. The d shell of Y is wide enough to take in part of its neighbours' states, so its count can be too high.", "A run for this analysis departs from the ground state's: a moment differs by 0.21 μB. So one of the two isn't converged, or they are in different states. For that reason its figures, which follow, don't count as the crystal's values. States at the Fermi level, per eV and per atom of each element: Y 4d 0.824, Co 3d 0.513 and Ag 4d 0.020. So the states there are 62% Y 4d, 19% Co 3d and 18% in other orbitals. The d shell of Y is wide enough to take in part of its neighbours' states, so its share can be too high. All the states, of both spins, per eV and atom: 0.835 at the Fermi level. Below it they average 0.889 over 0.3 eV and 1.221 over 1.5 eV, and above it 0.902 and 1.051. Within 1.5 eV of the Fermi level, and averaged over about 0.1 eV, that density is highest (1.88) at −1.15 eV, and stays above half of that from −2.58 to −0.93 eV, which reaches beyond those 1.5 eV. It is lowest (0.63) at +0.50 eV."]}, "run_times": {"this_property": ["Our DFT code, r²SCAN single point with density of states, 2 runs (19 atoms, 10×10×10 k-mesh for the density of states, spin-polarised): 98 s (5×5×5 k-mesh) and 3.1 min (8×8×8 k-mesh) on 16 vCPUs (AMD EPYC)."]}}